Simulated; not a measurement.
{"formula": "Mg6CdIn", "space_group": "P-6m2", "property": "electric field gradients and quadrupole couplings", "method": {"name": "r²SCAN", "program": "dft", "known_error": "In our tests on 74 crystals, 83 quadrupole couplings of various elements lay typically 10% from the measured ones, and within 25% four times in five, though small ones can be far off."}, "notes": ["The gradients are for atoms at rest. Vzz is the tensor's principal value of largest size. A coupling is the size of eQVzz/h, for the isotope's tabulated quadrupole moment Q (Stone, IAEA, INDC(NDS)-0833, 2021). A site's number counts its element's sites in the structure's order.", "Spin–orbit coupling is left out, which can move the gradients at and beside In. In our tests it moved some heavy elements' by next to nothing, and Bi's in Bi₂Se₃ by over half."], "caution": "Some of these results are doubtful; see the notes after them.", "values": {"sites": {"Mg1": {"Vzz_1e21_V_per_m2": 0.21, "asymmetry": 0.53, "isotope": "25Mg", "quadrupole_coupling_size_MHz": 1.01, "highest_NQR_line_MHz": 0.289}, "Mg2": {"Vzz_1e21_V_per_m2": -0.23, "asymmetry": 0.82, "isotope": "25Mg", "quadrupole_coupling_size_MHz": 1.11, "highest_NQR_line_MHz": 0.302}, "Cd": {"Vzz_1e21_V_per_m2": -0.82, "asymmetry": 0.0}, "In": {"Vzz_1e21_V_per_m2": -0.25, "asymmetry": 0.0, "Vzz_axis": "along c", "isotope": "115In", "quadrupole_coupling_size_MHz": 4.65, "highest_NQR_line_MHz": 0.775}}}, "structure": {"cell": {"a": 6.295, "c": 5.083}, "sites": [["Mg", "3j", 0.5003, 0.4997, 0], ["Mg", "3k", 0.8348, 0.1652, 0.5], ["Cd", "1a", 0, 0, 0], ["In", "1d", "1/3", "2/3", 0.5]], "relaxed_in": "r²SCAN", "starting_structure": "a calculated one from the Materials Project"}, "ground_state": {"method": "r²SCAN", "program": "dft", "energy_above_hull_meV_per_atom": 0, "magnetic_order": "none"}, "notes_on_the_results": {"notes": ["At In, a coarser mesh of k-points changes the gradient by 19%.", "By Löwdin's projections, In's p orbital along the axis of Vzz holds 1.28 electrons, and the two across it 1.26 each on average. These counts move charge from anions to cations, so they compare only between sites with like neighbours, and to about 0.03 electron. In our tests an imbalance of under 0.2 electron followed the gradient poorly.", "At Mg1, Mg2 and Cd, a coarser mesh of k-points may change the gradient by up to a quarter, or by 0.04 × 10²¹ V/m² where it is small.", "Where the asymmetry is near 1, Vzz's sign and axis say little."]}, "run_times": {"this_property": ["r²SCAN single point with electric field gradients (8 atoms, 2,704 k-points): 13 s on 16 vCPUs (Intel Xeon).", "r²SCAN single point with electric field gradients (8 atoms, 1,300 k-points): 28 s on 4 vCPUs (Intel Xeon).", "r²SCAN single point (8 atoms, 640 k-points): 13 s on 4 vCPUs (AMD EPYC).", "Together these used 6.2 vCPU-minutes."]}}